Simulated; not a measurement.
{"formula": "Zr2IrPt3Si4", "space_group": "P-4m2", "property": "electric field gradients and quadrupole couplings", "method": {"name": "r²SCAN", "program": "dft", "known_error": "These runs use's own PAW data, which differ from the ground state's."}, "notes": ["The gradients are for atoms at rest. Vzz is the tensor's principal value of largest size. A coupling is the size of eQVzz/h, for the isotope's tabulated quadrupole moment Q (Stone, IAEA, INDC(NDS)-0833, 2021). A site's number counts its element's sites in the structure's order.", "Spin–orbit coupling is left out, which can move the gradients at and beside Ir and Pt. In our tests it moved some heavy elements' by next to nothing, and Bi's in Bi₂Se₃ by over half."], "caution": "Some of these results are doubtful; see the notes after them.", "structure": {"cell": {"a": 3.878, "c": 10.614}, "sites": [["Zr", "2g", 0, 0.5, 0.2237], ["Ir", "1a", 0, 0, 0], ["Pt", "1b", 0.5, 0.5, 0], ["Pt", "2g", 0, 0.5, 0.6383], ["Si", "1c", 0.5, 0.5, 0.5], ["Si", "1d", 0, 0, 0.5], ["Si", "2g", 0, 0.5, 0.8595]], "relaxed_in": "r²SCAN", "starting_structure": "a calculated one from the Alexandria database"}, "values": {"sites": {"Zr": {"Vzz_1e21_V_per_m2": 4.11, "asymmetry": 0.11, "isotope": "91Zr", "quadrupole_coupling_size_MHz": 17.5, "highest_NQR_line_MHz": 5.23}, "Ir": {"Vzz_1e21_V_per_m2": -15.1, "asymmetry": 0.0, "Vzz_axis": "along c", "isotope": "191Ir", "quadrupole_coupling_size_MHz": 297, "highest_NQR_line_MHz": 149}, "Pt1": {"Vzz_1e21_V_per_m2": -5.91, "asymmetry": 0.0}, "Pt2": {"Vzz_1e21_V_per_m2": -15.3, "asymmetry": 0.02}, "Si1": {"Vzz_1e21_V_per_m2": -2.27, "asymmetry": 0.0}, "Si2": {"Vzz_1e21_V_per_m2": -2.3, "asymmetry": 0.0}, "Si3": {"Vzz_1e21_V_per_m2": -1.46, "asymmetry": 0.94}}}, "ground_state": {"method": "r²SCAN", "program": "dft", "energy_above_hull_meV_per_atom": 40, "magnetic_order": "none"}, "notes_on_the_results": {"notes": ["By Löwdin's projections in the DFT code, Ir's d orbitals hold 8.06 electrons, and dxy + dx²−y² − (dxz + dyz)/2 − dz² is −0.04, with z along the axis of Vzz. These counts move charge from anions to cations, so they compare only between sites with like neighbours, and to about 0.03 electron. A positive imbalance makes Vzz more positive, but uneven p orbitals, which aren't counted, often outweigh it.", "The gradient at Pt1 and Pt2 is what is left of large parts that cancel.", "The gradient at Ir is less sure than the known error says.", "At Zr, Pt1, Pt2, Si1, Si2 and Si3, a coarser mesh of k-points may change the gradient by up to a quarter, or by 0.04 × 10²¹ V/m² where it is small.", "We haven't compared a gradient at Pt1 and Pt2 with measurement, so the known error doesn't cover it.", "Where the asymmetry is near 1, Vzz's sign and axis say little."]}, "run_times": {"this_property": ["r²SCAN single point with electric field gradients (10 atoms, 2,420 k-points): 2.7 min on 4 vCPUs (Intel Xeon).", "r²SCAN single point with electric field gradients on a coarser k-mesh as a check (10 atoms, 1,152 k-points): 71 s on 4 vCPUs (Intel Xeon).", "r²SCAN single point (10 atoms, 588 k-points): 33 s on 4 vCPUs (AMD EPYC).", "Together these used 18 vCPU-minutes."]}}